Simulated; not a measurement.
{"formula": "Ag3PuBr7", "space_group": "Cm", "property": "band gap", "method": {"name": "HSE06, without phonons or spin–orbit coupling", "program": "dft", "known_error": "We have no test on such magnets, and in our tests on four magnetic dioxides of actinides HSE06 missed the measured gap by 0.3 eV on average."}, "notes": ["Whether the gap is direct is judged in the zone of the magnetic cell, which is twice as large as the crystal's primitive cell and folds its bands.", "HSE06 with spin–orbit coupling isn't set up here for magnets.", "Spin–orbit coupling, which is left out, splits a partly filled f shell, and may change this gap markedly.", "The remaining notes are on the crystal's structure and ground state.", "A partly filled 5f shell has several states in r²SCAN, and a calculation can end in one that is up to 0.1 eV per atom above the lowest, with another gap and another ranking of the magnetic orders.", "r²SCAN puts the filled 5f levels of plutonium too high and the empty ones too low, so the real gap may be much wider than r²SCAN's, as it was by 1.5 to 2 eV in our tests of three dioxides.", "The ground state's two gaps alone don't show whether spin–orbit coupling has inverted the bands.", "r²SCAN+rVV10 can choose the wrong magnetic order, or give one to a crystal that really has none."], "caution": "The crystal's structure or ground state is in some doubt; see the notes after the results.", "values": {"band_gap_eV": 1.11, "gap_type": "indirect, but nearly direct", "least_direct_gap_eV": 1.13, "band_gap_with_spin_orbit_eV": null}, "structure": {"cell": {"a": 11.068, "b": 9.657, "c": 6.567, "beta": 77.11}, "sites": [["Ag", "2a", 0, 0, 0], ["Ag", "4b", 0.2002, 0.2802, 0.8513], ["Pu", "2a", 0.6996, 0, 0.3634], ["Br", "2a", 0.2313, 0, 0.8319], ["Br", "2a", 0.5556, 0, 0.0701], ["Br", "2a", 0.8563, 0, 0.6448], ["Br", "4b", -0.1491, 0.2123, 0.1548], ["Br", "4b", 0.0525, 0.2924, 0.566]], "relaxed_in": "r²SCAN+rVV10", "starting_structure": "a calculated one from the Alexandria database"}, "ground_state": {"method": "r²SCAN+rVV10", "program": "dft", "energy_above_hull_meV_per_atom": 61, "band_gap_eV": 0.23, "band_gap_with_spin_orbit_eV": 0.48, "magnetic_order": "antiferromagnetic"}, "notes_on_the_results": {"notes": ["The remaining notes are on the crystal's structure and ground state.", "The crystal's relaxation moved far from the starting structure.", "The ground state's moments on plutonium are the spins alone, without the orbital moments that spin–orbit coupling brings. The real moments on plutonium, and their order, may be quite different, or they may vanish."]}, "run_times": {"this_property": ["HSE06 single point with band energies, 2 runs (22 atoms, 18 k-points, bands at 8 k-points, spin-polarised): 30 to 47 min each on 32 vCPUs (Intel Xeon).", "PBEsol+U single point, 2 runs (22 atoms, 4 k-points, spin-polarised): 50 to 61 s each on 4 vCPUs.", "PBEsol+U single point (22 atoms, 4 k-points, spin-polarised): 38 s on 16 vCPUs (AMD EPYC).", "PBEsol+U search for the lowest filling of the orbitals (22 atoms, 4 k-points, spin-polarised, light settings): 4.3 min on 4 vCPUs (Intel Xeon).", "Together these used 42 vCPU-hours."]}}